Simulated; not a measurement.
{"formula": "RaPb2Se3", "space_group": "Immm", "property": "refractive index and optical absorption", "method": {"name": "r²SCAN+rVV10 by independent particles, moved to HSE06's gap, without excitons, local fields, phonons or spin–orbit coupling", "program": "dft", "known_error": "In our tests on 54 crystals with direct gaps over 1.2 eV, it missed the refractive index measured below the gap by 3% on average, while Abbe numbers were about a quarter too high, and absorption near the edge was often only half the measured."}, "notes": ["If p, d or f levels of Pb form a band edge, spin–orbit coupling mixes them, which can shrink the spread between polarisations.", "The onsets share the error of HSE06's gap. In our tests on 56 compounds of Tl, Pb or Bi, HSE06 without spin–orbit coupling missed the measured gap by 0.5 eV on average, and was usually too wide.", "Coordinates of k are in the reciprocal axes of the conventional cell.", "The remaining notes are on the crystal's structure and ground state.", "Nearly all the compounds of Ra from which the hull is built are copies of like elements' compounds, so a missing competing phase is likelier than usual.", "Without spin–orbit coupling, the gap in r²SCAN+rVV10 of a compound of Pb, Bi or Po can be far wider than the real one, as it is in PbTe and Bi₂Te₃.", "With spin–orbit coupling a gap in r²SCAN+rVV10 is usually too narrow, so it needn't be nearer the real one than the gap without."], "caution": "Some of these results are doubtful; see the notes after them.", "values": {"refractive_index_at_long_wavelengths": 3.13, "electronic_permittivity": 9.81, "refractive_index_at_589_nm": 4.07, "refractive_index_at_589_nm_by_polarisation": {"along a": 3.71, "along b": 4.73, "along c": 3.68}, "birefringence_at_long_wavelengths": 0.185, "birefringence_at_589_nm": 1.052, "abbe_number": null, "onset_of_direct_absorption_at_1_per_μm_eV": 2.08, "onset_above_band_gap_eV": 0.13, "onset_of_direct_absorption_at_10_per_μm_eV": 2.22, "direct_absorption_at_589_nm_per_μm": 2.1, "efficiency_of_an_ideal_solar_cell_0.5_μm_thick_by_direct_absorption_percent": 19.6}, "structure": {"cell": {"a": 4.473, "b": 6.403, "c": 13.559}, "sites": [["Ra", "2a", 0, 0, 0], ["Pb", "4i", 0, 0, 0.3337], ["Se", "2d", 0.5, 0, 0.5], ["Se", "4j", 0.5, 0, 0.1811]], "relaxed_in": "r²SCAN+rVV10", "starting_structure": "a guess, made by putting other elements into another crystal's structure, with its cell estimated from like compounds, by learned potentials and a fit to DFT's volumes"}, "ground_state": {"method": "r²SCAN+rVV10", "program": "dft", "energy_above_hull_meV_per_atom": 33, "magnetic_order": "none"}, "notes_on_the_results": {"notes": ["Every transition is moved up by 0.28 eV, which makes the least direct gap 2.06 eV, as in HSE06. The band gap in HSE06 is 1.95 eV, and without phonons nothing is absorbed between the two.", "The transition across r²SCAN+rVV10's least direct gap, at the zone-boundary point k = (0.5, 0.5, 0.5), is allowed: its Kane energy 2|p|²/m is 2.33 eV, as a mean over polarisations (0.00 along a, 7.0 along b and 0.00 along c).", "Some polarisation reaches 1 per μm at 2.06 eV, and at 2.37 eV all of them do, a spread of 0.31 eV. By axis, it is first reached at 2.37 eV along a, 2.06 eV along b and 2.14 eV along c.", "Up to 9 eV, the mean ε₂, smoothed by 0.1 eV, has a peak of 21 at 3.3 eV.", "Light of 589 nm lies above the direct gap, so the index there is the real part of a complex one, which we haven't tested and which can change fast with the wavelength. The mean index rises by 0.5320 from 656 to 486 nm, for an Abbe number of 5.8, which doesn't count, since the crystal absorbs at or near those wavelengths.", "Sunlight (AM1.5G) offers 15.7 mA/cm² above the band gap of 1.95 eV, of which a film 500 nm thick on a mirror, with no reflection at its front, absorbs 12.9 by direct transitions. With only the radiative loss of a perfect absorber with that gap, a film's efficiency would be 19.6%.", "Spin–orbit coupling, which is left out, narrows the least direct gap by 0.76 eV, and may move the onsets by as much. The absorption at 589 nm could then be much stronger. A solar cell's efficiency could be far from this one."]}, "run_times": {"this_property": ["HSE06 single point with band energies (6 atoms, 48 k-points, bands at 5 k-points): 24 s on 16 vCPUs (Intel Xeon).", "r²SCAN+rVV10 single point with independent-particle optics, 2 runs (6 atoms, 96 k-points): 35 s (1 k-point for the optics, 18 empty bands) and 3.6 min (40 empty bands, k·p interpolation between the k-points) on 4 vCPUs (Intel Xeon).", "Together these used 23 vCPU-minutes."]}}